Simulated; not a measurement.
{"formula": "CsBa2SnS4Cl", "space_group": "P2_1/c", "property": "the gap in a hybrid whose share of exact exchange follows the crystal's screening", "method": {"name": "a dielectric-dependent hybrid, starting from the crystal as relaxed in r²SCAN+rVV10", "program": "dft", "run_in": "DD-r²SCANH with spin–orbit coupling", "in_general": "DD-r²SCANH is r²SCAN with a share 1/ε∞ of exact exchange at every range. Elements beyond Ni bring spin–orbit coupling, except beside some lanthanides. Zero-point motion, narrowing wide gaps by up to 1 eV, is omitted. Allowing for both, over 39 solids (Riemelmoser et al., 2026, Nat. Commun. 17, 8323) its mean error was 0.1 eV for gaps under 4.5 eV and 0.4 above. HSE06 rivals it only below 2 eV. The DFT code gives the permittivity and the levels, and our own scripts find the band edges among them.", "caveats": ["This hybrid has no fitted number, but its authors chose r²SCAN as its base by agreement with measured band gaps, and this crystal may have been among those compared."]}, "values": {"band_gap_by_DD-r²SCANH_in_eV": 4.67, "excess_of_the_least_direct_gap_over_the_band_gap_by_DD-r²SCANH_in_eV": 0, "electronic_permittivity_by_r²SCAN": 4.16}, "structure": {"cell": {"a": 9.986, "b": 8.824, "c": 12.534, "beta": 90.74}, "sites": [["Cs", "4e", 0.0214, 0.0844, 0.328], ["Ba", "4e", 0.2473, 0.6032, 0.4769], ["Ba", "4e", 0.4798, 0.0936, 0.3219], ["Sn", "4e", 0.2576, 0.1883, 0.5995], ["S", "4e", 0.06, 0.1746, 0.0582], ["S", "4e", 0.2809, 0.1279, 0.7852], ["S", "4e", 0.2828, 0.5387, 0.9991], ["S", "4e", 0.4466, 0.1585, 0.0619], ["Cl", "4e", 0.2832, 0.6713, 0.7262]], "relaxed_in": "r²SCAN+rVV10", "starting_structure": "a measured one from the Crystallography Open Database"}, "notes_on_the_results": {"notes": ["The DFT code calculated the crystal as relaxed in r²SCAN+rVV10, with no atom moved, in the dielectric-dependent hybrid DD-r²SCANH, which here is r²SCAN with 24.0% exact exchange at every range.", "That share is the inverse of the electronic permittivity, which by perturbation theory in r²SCAN is 4.16, the mean of the principal values 4.07, 4.20 and 4.21.", "Band gap in DD-r²SCANH, with spin–orbit coupling: 4.67 eV, direct, at Γ. Without the coupling the band gap is 4.70 eV."]}, "run_times": {"this_calculation": ["r²SCAN DFPT permittivity and Born charges with their ground state (36 atoms, 12 k-points, further k-points of its own for the field's response): 72 s on 16 vCPUs (Intel Xeon).", "r²SCAN-based global hybrid single point with band energies (36 atoms, 4 k-points, bands at 7 k-points): 6.7 min on 32 vCPUs (AMD EPYC).", "r²SCAN+SOC single point with band energies (36 atoms, 8 k-points, with a search for the band edges over many further k-points): 1.8 min on 16 vCPUs (Intel Xeon).", "r²SCAN-based global hybrid+SOC single point with band energies (36 atoms, 4 k-points, bands at 1 k-point): 26 min on 32 vCPUs (AMD EPYC).", "Together these used 18 vCPU-hours."]}}